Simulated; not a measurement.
{"formula": "YZrFe4", "space_group": "F-43m", "property": "magnetic ground state among collinear orders", "method": {"name": "r²SCAN", "program": "dft", "known_error": "On metals of V to Ni other than oxides and halides in our tests, it told rightly whether a magnet has a net moment or is an antiferromagnet in 82 of 96, made strong magnets' net moments 14% too large on average, and gave moments to 13 of 22 that have no magnetic order. Its competing phases and elements may have used any of our builds. Put on one zero, their energies agreed within 0.13 meV per atom in nine of ten, but about one magnetic run in fifty ended in another state."}, "notes": ["The moments are spins alone, and a site's is that within a sphere whose radius is about 0.4 of its atom's shortest bond.", "Moments that are too large can reverse the polarisation's sign, as they do in iron.", "r²SCAN puts the magnetic metals Cr, Fe and Co too low in energy beside many of their compounds, so one that has been made can seem unstable, most of all where that element is among its competing phases.", "In our tests r²SCAN made most magnetic metals' net moments too large, a few by over half. A weak moment can be several times too large, and even a large one may not be real."], "caution": "Some of these results are doubtful; see the notes after them.", "values": {"magnetic_order": "ferrimagnetic", "kind_of_order_is_decided_in_this_method": true, "net_moment_μB_per_formula_unit": 6.98, "magnetisation_T": 0.86, "site_moments_μB": {"Y": -0.49, "Zr": -0.98, "Fe": 2.56}, "spin_polarisation_at_fermi_level_percent": -16, "list_of_orders": [{"order": "the ground state's order (spins opposed in none of the Fe–Fe pairs at 2.56 Å and all of the Fe–Zr pairs at 3.00 Å)", "energy_meV_per_magnetic_atom": 0}, {"order": "spins opposed in 1/4 of the Fe–Fe pairs at 2.56 Å and 3/4 of the Fe–Zr pairs at 3.00 Å (0.4 μB on Zr)", "energy_meV_per_magnetic_atom": 170}, {"order": "spins opposed in 1/4 of the Fe–Fe pairs at 2.56 Å and half of the Fe–Zr pairs at 3.00 Å (0.2 μB on Zr)", "energy_meV_per_magnetic_atom": 173}]}, "structure": {"cell": {"a": 7.231}, "sites": [["Y", "4a", 0, 0, 0], ["Zr", "4c", 0.25, 0.25, 0.25], ["Fe", "16e", 0.625, 0.625, 0.625]], "relaxed_in": "r²SCAN", "starting_structure": "a calculated one from the Materials Project"}, "ground_state": {"method": "r²SCAN", "program": "dft", "energy_above_hull_meV_per_atom": 34}, "notes_on_the_results": {"notes": ["By their coarse meshes of k-points, the list's energies can be several meV off.", "The polarisation is averaged over about 0.1 eV, and is negative since it favours the minority spin.", "This is the lowest state found from 13 collinear starts. The list's distances and energies, per Fe, are from rougher runs with fewer k-points, on the structure relaxed from parallel spins. Some spins of a parallel start turned over by themselves, so there is no relaxed parallel state to compare with. The list leaves out further states, from +234 up."]}}